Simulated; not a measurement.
{"formula": "ErBiW2O9", "space_group": "Pnma", "property": "a calculation that gave no result", "of": "the paramagnet's gap, local moments and mass enhancement, from its d electrons' repulsion", "method": {"name": "DFT+DMFT, starting from the crystal as relaxed in r²SCAN", "program": "Quantum ESPRESSO 7.5", "settings": {"double_counting": "following", "kelvin": 600, "anion_u": true}, "in_general": "Dynamical mean-field theory solves open d shells' density–density repulsion by quantum Monte Carlo, without magnetic order, spin–orbit coupling or correlations between atoms. It starts from DFT, with a fixed U lowering anions' p levels. U is from linear response (±0.5 eV), and J 70% of the atom's. Gaps are mostly within 1 eV of measurement (Fe₂O₃'s is nearly doubled), γ within about threefold. Some Mott insulators stay metallic. Its bands are r²SCAN's, or PBEsol's if that loop fails, lets a d count run away or loses a high spin. In our tests its gaps on r²SCAN's and PBEsol's bands differed by up to about 0.8 eV, either way. On r²SCAN's its γ was lower in 9 of 10 metals, typically by 15%, and so further below measurement in 8. On r²SCAN's bands over a third of the high-spin oxides of Mn, Fe and Co didn't settle, and so got no values. On PBEsol's, the fluoride MnF₂'s gap is 2 to 4 eV too narrow. Quantum ESPRESSO gives the bands and U. TRIQS gives the orbitals and lattice sums, and w2dynamics the Monte Carlo, which TRIQS repeats. Our own scripts run the loop, fit the self-energy, and derive gaps, masses and γ.", "caveats": ["Our PAW files hold the 4f electrons of Er in the core, as those of a trivalent ion, so its 4f moments and levels are left out unless a method treats that shell by name."]}, "notes": ["Its times may leave out other runs that it had begun."], "structure": {"cell": {"a": 31.866, "b": 5.627, "c": 3.935}, "sites": [["Er", "4c", 0.1678, 0.25, 0.2371], ["Bi", "4c", 0.0277, 0.25, 0.7872], ["W", "4c", 0.2937, 0.25, 0.2957], ["W", "4c", 0.4199, 0.25, 0.7906], ["O", "4c", 0.2387, 0.25, 0.229], ["O", "4c", 0.2975, 0.25, 0.7482], ["O", "4c", 0.426, 0.25, 0.2453], ["O", "8d", 0.0292, 0.5213, 0.2383], ["O", "8d", 0.1141, 0.5012, 0.2366], ["O", "8d", 0.1788, 0.0283, 0.7326]], "relaxed_in": "r²SCAN", "starting_structure": "a calculated one from the Materials Project"}, "notes_on_the_results": {"notes": ["In PBEsol without spin, the d shells of W1 and W2 have under 0.25 states in the nearest 1.5 eV of the filled bands or of the empty ones. That is this method's cut-off, so it finds no open shell to correlate."]}, "run_times": {"this_calculation": ["Quantum ESPRESSO, PBEsol ground state with its orbital projections (52 atoms): 4.6 min on 16 vCPUs (AMD EPYC)."]}}